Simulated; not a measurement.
{"formula": "MgZnSnSe4", "space_group": "I-4", "property": "relaxed structure and formation energy", "method": {"name": "r²SCAN+rVV10", "program": "dft", "known_error": "On compounds with a large volume per atom in our tests, it missed measured formation enthalpies by 0.06 eV per atom and volumes by 1.7% on average. Its competing phases and elements may have used any of our builds. Put on one zero, their energies agreed within 0.13 meV per atom in nine of ten, but about one magnetic run in fifty ended in another state."}, "notes": ["A learned potential took the relaxation's first steps, and DFT finished it. No distortion of lower symmetry was looked for, except any that an order of spins or orbitals brings, so the crystal may be unstable against one.", "The values with spin–orbit coupling rest on a further run, with no atom moved. All the others leave it out.", "The hull is built from a list of measured and predicted phases of these elements, in the same method. Most of those were relaxed by a learned potential and then loosely by DFT, which in a few left the potential's cell as it was.", "Our list of phases has no other structure of this formula, so none was compared.", "The gap in r²SCAN+rVV10 is typically 20 to 30% too narrow, by our tests.", "With spin–orbit coupling a gap in r²SCAN+rVV10 is usually too narrow, so it needn't be nearer the real one than the gap without."], "values": {"formation_energy_eV_per_atom": -0.805, "energy_above_hull_meV_per_atom": 43, "cohesive_energy_eV_per_atom": 3.34, "band_gap_eV": 1.7, "gap_is_direct": true, "least_direct_gap_eV": 1.7, "density_g_per_cm3": 4.72, "volume_Å3_per_atom": 26.35, "magnetic_order": "none", "formation_energy_with_spin_orbit_eV_per_atom": -0.802, "band_gap_with_spin_orbit_eV": 1.58, "least_direct_gap_with_spin_orbit_eV": 1.58, "dimensions_of_bonding": 3, "is_polar": false, "nearest_neighbours_Å": {"Zn–Se": 2.46, "Sn–Se": 2.54, "Mg–Se": 2.58}, "neighbours": {"Mg": "4 Se at 2.58 Å [MgSe₄ tetrahedron, angles 105 to 112°]", "Zn": "4 Se at 2.46 Å [ZnSe₄ tetrahedron, angles 105 to 120°]", "Sn": "4 Se at 2.54 Å [SnSe₄ tetrahedron, angles 104 to 112°]", "Se": "1 Zn at 2.46 Å, 1 Sn at 2.54 Å and 1 Mg at 2.58 Å"}, "lowest_mixture_of_other_formulas": [{"formula": "SnSe2", "space_group": "P-3m1", "share_of_atoms": 0.429, "formation_energy_eV_per_atom": -0.443, "structure_is_from": "the Materials Project"}, {"formula": "MgSe", "space_group": "Fm-3m", "share_of_atoms": 0.286, "formation_energy_eV_per_atom": -1.473, "structure_is_from": "the Materials Project"}, {"formula": "ZnSe", "space_group": "F-43m", "share_of_atoms": 0.286, "formation_energy_eV_per_atom": -0.828, "structure_is_from": "the Materials Project"}], "energy_above_that_mixture_meV_per_atom": 43}, "structure": {"cell": {"a": 5.737, "c": 11.21}, "sites": [["Mg", "2a", 0, 0, 0], ["Zn", "2c", 0, 0.5, 0.25], ["Sn", "2b", 0, 0, 0.5], ["Se", "8g", 0.2352, 0.259, 0.6395]], "relaxed_in": "r²SCAN+rVV10", "before_relaxation": {"source": "a calculated one from the Alexandria database", "space_group": "I-4", "cell": {"a": 5.825, "c": 11.414}, "sites": [["Mg", "2a", 0, 0, 0], ["Zn", "2c", 0, 0.5, 0.25], ["Sn", "2b", 0, 0, 0.5], ["Se", "8g", 0.236, 0.2582, 0.6388]]}}, "notes_on_the_results": {"notes": ["Through its 4 Se, Mg shares corners with 4 Zn and 4 Sn. Through its 4 Se, Zn shares corners with 4 Mg and 4 Sn. Through its 4 Se, Sn shares corners with 4 Mg and 4 Zn.", "The formation energy is relative to hcp Mg, hcp Zn, grey Sn and trigonal Se.", "No moments survive from a start with parallel spins.", "The band gap is direct, at Γ."]}, "run_times": {"relaxation_and_ground_state": ["The learned potential PET-MAD, first guess at the structure, which DFT may not use (7 atoms): 12 s on 4 vCPUs (AMD EPYC).", "r²SCAN+rVV10 single point, 3 runs (7 atoms): from 8 s (32 k-points) to 17 s (200 k-points) on 4 vCPUs (AMD EPYC), summing to 39 s.", "r²SCAN+rVV10 relaxation (7 atoms, 4×4×4 k-mesh, 6 steps): 17 s on 4 vCPUs (AMD EPYC).", "r²SCAN+rVV10 single point with band energies, 2 runs (7 atoms, 4×4×4 k-mesh): 11 s (bands at 3 k-points) and 21 s (bands at 62 k-points) on 4 vCPUs (AMD EPYC).", "r²SCAN+rVV10+SOC single point with band energies (7 atoms, 32 k-points, bands at 8 k-points): 22 s on 4 vCPUs (AMD EPYC).", "r²SCAN+rVV10+SOC single point with band energies (7 atoms, 32 k-points, with a search for the band edges over many further k-points): 20 s on 16 vCPUs (AMD EPYC).", "Together these used 13 vCPU-minutes."]}}